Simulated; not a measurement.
{"subject": "a clean grain boundary", "material": "Rh (fcc)", "boundary": "Σ9 (771)/(-5-57)[1-10] asymmetric tilt boundary", "method": "Plane-wave PAW DFT in our DFT code, at 0 K, without vibrations or spin–orbit coupling. The cell is a periodic bicrystal of 64 atoms, with two equivalent boundaries about 12 Å apart. r²SCAN relaxed its atoms (to 0.01 eV/Å, from a shaken start in place of the program's test for saddles) and its third vector, with the other two held at r²SCAN's bulk lattice. The boundary's energy is the bicrystal's excess over the perfect crystal, on the same k-points in the plane. The work of separation is the energy to part one boundary into two faces in the same repeat, so it has no plastic work and no larger reconstruction. The faces are as the cut leaves them, and may keep part of the boundary. r²SCAN relaxed the faces on a coarser mesh, and their energy is on the bicrystal's. The values in PBEsol and RPBE are single points on r²SCAN's structures, scaled evenly to each method's own bulk volume. The bicrystal's mesh has 102 k-points, a Gaussian smearing of 0.15 eV is extrapolated to none, and the smooth cutoff's middle is 450 eV in r²SCAN, 450 eV in PBEsol and 450 eV in RPBE. The search for lower electronic states was on for these energies.", "search": "Potentials only proposed the structures. 6,025 trials, many with annealing, varied the grains' slide and the boundary's number of atoms, in repeats of up to 2 coincidence cells. Most ran on the learned potential NEP89, and the learned potential PET-MAD ranked the best. The first two searches, which were independent, ended on the same energy. r²SCAN relaxed 3 candidates, and this is the lowest that ended soundly, or the simplest within 0.003 J/m² plus 0.7% of it. The cut is the weakest that the potential found among 50 flat and wavy ones, with the two weakest compared in r²SCAN.", "lab_check": "This sort missed its lab check, of clean boundaries in metals. The median of three of our higher-energy boundaries stood for a polycrystal. The energies were measured hot, and ours are at 0 K. Works of separation are unchecked.", "our_tests": "These are of samples from all our crystals. Of 62 boundaries searched again, about three times as long and from other seeds, 4 fell by 3 to 5% in energy and no other by over 1%. In 30, grains 1.7 times as thick changed the energy by 1.3% on average (at most 6.5%), and the excess volume by 0.03 Å (10% of its mean). Relaxing 13 again, with no symmetry and the program's own tolerances and test for saddles, left 12 within 0.5%, while one grain of the other transformed. On six, VASP's r²SCAN was within 3% of our DFT code's in the work of separation, and in the energy within 4%, or 0.003 J/m² for a twin of 0.02.", "geometry": {"disorientation_deg": 38.9, "lower_grain's_directions": {"x": "[1-10]", "y": "[1 1 -14]"}, "r²SCAN_lattice_constants_A": [3.801, 3.801, 3.801], "in_series": ["the misorientation of the (114) twin, on other planes through [1-10], at 64.8° (the plane's inclination to (114))"]}, "boundary_energy_J_m2": {"r²SCAN": 1.287, "PBEsol": 1.437, "RPBE": 1.163}, "work_of_separation_J_m2": {"r²SCAN": 3.83, "PBEsol": 4.12, "RPBE": 2.98}, "agreement": "The methods agree on the sign of the boundary's energy, and span 21% of r²SCAN's value. The methods agree on the sign of the work of separation, and span 30% of r²SCAN's value.", "r²SCAN_form": {"about": "A bond joins atoms within 3.24 Å. An atom is disturbed if its nearest shells, of twelve or more atoms, lie, as a root mean square, over a tenth of the shortest bond from their places in either grain. A hole's radius is the distance from its middle to the nearest nucleus. Counts are for one boundary.", "excess_volume_A3_per_A2": 0.27, "repeat_in_coincidence_cells": 1, "repeat's_area_A2": 35.9, "the_boundary's_plane_is": "no mirror or glide plane", "disturbed_atoms_per_nm2": 36.2, "net_bonds_missing_per_nm2": 25.0, "bonds_cut_in_separation_per_nm2": 30.6, "shortest_distances_A": {"bicrystal": {"Rh–Rh": 2.37}, "bulk": {"Rh–Rh": 2.69}}, "roomiest_hole's_radius_A": {"bicrystal": 2.08, "bulk": 1.9}}, "r²SCAN_sites": {"about": "The 12 most disturbed of the boundary's unlike sites, and then the bulk's.", "columns": ["element", "height_over_the_boundary_A", "in_each_repeat", "bonds", "shortest_bond_A", "mean_bond_A", "voronoi_volume_A3", "bader_charge_e"], "rows": [["Rh", -0.82, 1, 11, 2.55, 2.69, 14.3, -0.03], ["Rh", -0.37, 1, 10, 2.61, 2.65, 14.6, -0.02], ["Rh", 0.08, 1, 10, 2.5, 2.7, 15.2, -0.01], ["Rh", 0.81, 1, 9, 2.37, 2.66, 15.1, 0.03], ["Rh", -1.24, 1, 10, 2.37, 2.62, 13.7, -0.02], ["Rh", 1.28, 1, 11, 2.55, 2.62, 13.2, -0.02], ["Rh", 2.17, 1, 10, 2.5, 2.65, 14.8, 0.01], ["Rh", 1.35, 1, 11, 2.64, 2.71, 14.9, -0.01], ["Rh", -1.42, 1, 11, 2.66, 2.7, 14.9, 0.02], ["Rh", -2.27, 1, 11, 2.67, 2.69, 14.6, 0.0], ["Rh", -1.87, 1, 11, 2.64, 2.68, 14.3, 0.03], ["Rh", 1.85, 1, 11, 2.61, 2.66, 14.0, -0.03], ["Rh", "bulk", null, 12, 2.69, 2.69, 13.7, 0.0]]}, "r²SCAN_other_forms": [{"repeat_in_coincidence_cells": 1, "boundary_energy_J_m2": 1.298, "excess_volume_A3_per_A2": 0.29}, {"repeat_in_coincidence_cells": 1, "boundary_energy_J_m2": 1.369, "excess_volume_A3_per_A2": 0.28}], "r²SCAN_structure": {"about": "The relaxed bicrystal, in Cartesian Å. One boundary lies at z = 12.49, and the other at about 0.", "cell": [[2.687, 0.0, 0.0], [-1.344, 13.37, 0.0], [0.0, 3.331, 24.985]], "atoms": ["Rh 1.34 5.15 0.32", "Rh 1.34 1.38 0.77", "Rh 0.00 10.87 1.19", "Rh 0.00 7.19 1.37", "Rh 0.00 3.40 1.82", "Rh 1.34 12.96 2.21", "Rh 1.34 9.14 2.61", "Rh 1.34 5.43 2.95", "Rh 1.34 1.64 3.36", "Rh 0.00 11.21 3.76", "Rh 0.00 7.42 4.12", "Rh 0.00 3.66 4.50", "Rh 1.34 13.24 4.90", "Rh 1.34 9.45 5.28", "Rh 1.34 5.68 5.65", "Rh 1.34 1.90 6.02", "Rh 0.00 11.47 6.42", "Rh 0.00 7.69 6.79", "Rh 0.00 3.92 7.16", "Rh 1.34 13.50 7.54", "Rh 1.34 9.71 7.94", "Rh 1.34 5.95 8.32", "Rh 1.34 2.16 8.68", "Rh 0.00 11.73 9.08", "Rh 0.00 7.94 9.49", "Rh 0.00 4.23 9.83", "Rh 1.34 13.78 10.23", "Rh 1.34 9.97 10.62", "Rh 1.34 6.18 11.07", "Rh 1.34 2.50 11.25", "Rh 0.00 11.99 11.67", "Rh 0.00 8.22 12.12", "Rh 0.00 4.37 12.57", "Rh 0.00 14.68 13.30", "Rh 1.34 12.52 13.77", "Rh 0.00 10.25 13.84", "Rh 1.34 7.98 14.34", "Rh 0.00 5.74 14.66", "Rh 1.34 3.42 14.86", "Rh 1.34 14.48 15.54", "Rh 0.00 12.16 15.99", "Rh 1.34 9.89 16.21", "Rh 0.00 7.60 16.62", "Rh 1.34 5.30 16.91", "Rh 0.00 3.03 17.28", "Rh 0.00 14.08 17.83", "Rh 1.34 11.78 18.25", "Rh 0.00 9.50 18.51", "Rh 1.34 7.20 18.91", "Rh 0.00 4.92 19.18", "Rh 1.34 2.62 19.59", "Rh 1.34 13.67 20.14", "Rh 0.00 11.40 20.52", "Rh 1.34 9.10 20.80", "Rh 0.00 6.81 21.21", "Rh 1.34 4.54 21.43", "Rh 1.34 15.59 21.88", "Rh 0.00 13.28 22.56", "Rh 1.34 10.96 22.76", "Rh 0.00 8.72 23.08", "Rh 1.34 6.45 23.58", "Rh 0.00 4.18 23.65", "Rh 0.00 15.40 24.12", "Rh 1.34 12.33 24.85"]}, "notes_on_the_results": {"doubts": ["In r²SCAN the cleaved cell is spin-polarised."]}, "run_times": ["search for the boundary's low forms, on the learned potential NEP89 (in LAMMPS) and the learned potential PET-MAD, 4 runs: 775 to 1,233 s each on 16 vCPUs (AMD EPYC, Intel Xeon).", "r²SCAN relaxation of the bulk, in our DFT code (1 atoms): 15 s on 16 vCPUs (AMD EPYC).", "r²SCAN relaxation of one form of the boundary, with single points of it and of the perfect crystal, in our DFT code, 3 runs (62 to 64 atoms): 303 to 336 s each on 16 vCPUs (AMD EPYC).", "r²SCAN single points of the bicrystal and the perfect crystal, in our DFT code, 3 runs (33 to 64 atoms): 2,005 to 2,455 s each on 16 vCPUs (AMD EPYC).", "search for the weakest cut, on the learned potential PET-MAD (64 atoms): 52 s on 16 vCPUs (AMD EPYC).", "r²SCAN relaxation and single point of the cleaved cell, in our DFT code, 2 runs (64 atoms): 5,342 to 7,193 s each on 16 vCPUs (AMD EPYC).", "PBEsol relaxation of the bulk, in our DFT code (1 atoms): 12 s on 16 vCPUs (AMD EPYC).", "PBEsol single points of the bicrystal and the perfect crystal, in our DFT code (33 atoms): 955 s on 16 vCPUs (AMD EPYC).", "PBEsol single point of the cleaved cell, in our DFT code (64 atoms): 566 s on 16 vCPUs (AMD EPYC).", "RPBE relaxation of the bulk, in our DFT code (1 atoms): 13 s on 16 vCPUs (AMD EPYC).", "RPBE single points of the bicrystal and the perfect crystal, in our DFT code (64 atoms): 1,161 s on 16 vCPUs (AMD EPYC).", "RPBE single point of the cleaved cell, in our DFT code (64 atoms): 631 s on 16 vCPUs (AMD EPYC)."]}